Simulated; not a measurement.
{"material": "amorphous SiO₂/largely crystalline HfO₂ with an oxide layer of 75% Mg and 25% La", "family": "dipole layers between amorphous silica and largely crystalline hafnia", "design": {"dopant": "La", "codopant": "Mg", "share": 75}, "added_cations_1e14_per_cm2": {"La": 1.81, "Mg": 5.44}, "method": "Learned potentials made this structure. NEP89 quenched the two films, and PET-MAD relaxed them, and then, with every mass set to 25 u, melted the middle of the stack at 5000 K, held it at 3200 K for 4.5 ps, cooled it to 1400 K in 9 ps and then to 100 K, and relaxed it. r²SCAN at 500 eV (PAW, Γ point, dipole correction) then relaxed it for up to 12 steps, towards 0.12 eV/Å. Atoms tagged 0 stayed where the potentials put them, and those tagged 2 moved as one body. The undoped stacks' and crystalline oxides' values were calculated beforehand in the DFT code, with the same PAW files. A threshold shift is the vacuum step of a blank, which is the same stack with a layer of HfO₂, less this stack's.", "check_against_measurements": "This method missed its check: for six elements, differences between mean shifts were 0.32 V off, where 0.25 was allowed and predicting no change gives 0.44. That supports a large change's direction, and not its size. The other quantities are unchecked.", "limits": "There is no silicon channel, gate metal or fixed charge, and the layer was put at the interface by hand. The potentials have no explicit long-range electrostatics. PET-MAD's energies favour large dipoles more than r²SCAN's do, so it probably exaggerates differences between layers. The slab's free faces can set its gap. The melt's height is fixed by an assumed volume for each oxide, which the added thickness mostly repeats.", "note": "This is one small glass. Its step scatters from glass to glass by 0.6 to 1.2 V, depending on the layer, so only the mean of many is a prediction. A state's shares are as the DFT code divides it among the atoms, and another division would give other shares.", "zero_of_the_shifts": "The blank only adds HfO₂ to HfO₂, which should shift nothing, yet its vacuum step lies 0.26 ± 0.05 V from that of the stack with no layer, for an unknown cause. So the zero of these shifts is unsure by about that much, and those from the blank were mostly more negative than the measured ones.", "threshold_shift_of_all_cells_V": {"mean": -0.414, "standard_error": 0.083, "cells": 127, "mean_from_the_stack_with_no_layer": -0.152}, "r2SCAN": {"vacuum_step_hafnia_less_silica_eV": -2.421, "slab_gap_eV": 3.27, "highest_filled_state_shares": {"O": 0.95, "Si": 0.04, "Hf": 0.0, "Mg": 0.01, "La": 0.0}, "lowest_empty_state_shares": {"O": 0.47, "Si": 0.0, "Hf": 0.53, "Mg": 0.0, "La": 0.0}, "threshold_shift_V": 1.654, "largest_force_left_eV_per_angstrom": 0.087, "dopants": {"La": {"effective_coordination_number": 4.71, "oxygen_bond_angstrom": 2.434, "share_of_its_oxygens_on_Si": 0.55, "share_of_its_oxygens_on_Hf": 0.64}, "Mg": {"effective_coordination_number": 4.39, "oxygen_bond_angstrom": 2.038, "share_of_its_oxygens_on_Si": 0.44, "share_of_its_oxygens_on_Hf": 0.64}}, "Si_O_Si_bridges": 40, "oxygens_on_one_Si": 16, "O_O_bonds": 0}, "structure_from_the_learned_potentials": {"cell_angstrom": [10.5, 10.5, 29.0], "elements": "O Si Si O O Si Si O O Si O O O O O O Si Si O O O O O Si O O O O O Si O O Si Si Si O O O O O Si O Si O O Si O Si O O O O O O Si Si Si O Si O Si O O O O O Si Si Si O O O O O Hf O O O O O Hf O Hf O Hf O O O O Hf O O O O O Hf O Hf Hf O Hf O O Hf Hf O O O O Hf O O Hf O O Hf Hf O Hf Hf O Hf Hf O O O Hf O O O O Hf O Hf O O Hf Hf O O O O O O O Mg Mg O Mg O Mg O O La O Mg O Mg La O O", "tags": "10001001011011011111001100001111101001110010110010011001110010110010011122221221212122121122222112222121121211221221121211111121211221122211111111111111111111111", "positions_angstrom": [[0.626, 5.26, 9.498], [0.858, 0.258, 6.852], [0.683, 7.931, 6.504], [0.767, 7.976, 8.134], [9.929, 3.211, 13.056], [5.648, 7.048, 6.758], [1.409, 3.101, 6.917], [10.305, 0.865, 14.303], [6.904, 7.275, 5.706], [3.317, 2.782, 13.342], [10.488, 0.899, 11.75], [8.52, 2.298, 8.379], [3.058, 4.41, 13.134], [9.846, 2.824, 18.314], [2.857, 6.079, 8.224], [2.507, 9.091, 12.953], [3.359, 5.326, 11.823], [7.874, 5.243, 15.356], [10.259, 8.84, 12.711], [2.056, 8.79, 10.299], [10.346, 3.455, 6.658], [1.143, 9.414, 5.97], [1.752, 1.709, 16.9], [9.836, 9.916, 11.579], [4.306, 6.373, 6.102], [8.108, 4.556, 7.158], [7.948, 8.412, 7.791], [8.141, 2.042, 5.906], [8.234, 9.956, 11.727], [7.924, 2.795, 9.834], [9.903, 5.664, 11.789], [3.045, 4.525, 10.43], [8.417, 2.112, 17.951], [8.178, 8.204, 6.17], [6.801, 9.336, 11.39], [1.36, 10.481, 8.374], [1.685, 6.778, 5.976], [4.931, 5.762, 12.13], [6.442, 9.399, 9.82], [4.397, 8.148, 11.384], [8.206, 0.493, 6.46], [6.148, 6.028, 7.906], [0.269, 1.806, 13.08], [6.993, 0.261, 7.554], [6.897, 7.736, 11.947], [2.778, 8.243, 11.632], [1.627, 2.932, 8.504], [8.802, 3.104, 6.983], [10.052, 9.418, 10.056], [5.395, 8.51, 7.488], [6.852, 3.969, 9.409], [9.239, 3.605, 10.422], [2.418, 6.642, 11.867], [9.749, 0.4, 6.974], [2.838, 5.842, 6.63], [5.347, 7.319, 12.414], [9.688, 5.133, 10.245], [8.304, 1.872, 16.385], [6.639, 9.308, 8.223], [1.596, 1.596, 6.284], [9.926, 4.825, 13.202], [2.412, 4.269, 6.344], [5.827, 10.049, 12.472], [7.286, 1.823, 10.876], [9.667, 7.594, 5.98], [8.064, 9.692, 5.465], [2.084, 4.682, 9.129], [0.899, 9.18, 9.225], [7.376, 5.182, 8.475], [8.545, 5.934, 9.39], [1.861, 2.065, 13.245], [5.221, 7.709, 13.991], [4.533, 6.567, 21.724], [4.203, 8.316, 23.535], [3.055, 10.067, 23.109], [7.012, 4.817, 23.488], [7.355, 3.276, 18.39], [9.456, 8.32, 23.532], [7.055, 10.07, 21.529], [0.327, 4.893, 19.838], [0.391, 1.317, 22.002], [7.863, 9.143, 14.563], [5.648, 4.816, 22.01], [5.711, 1.182, 19.894], [3.058, 3.066, 23.106], [1.76, 4.822, 23.485], [5.28, 4.8, 19.837], [7.061, 6.561, 21.527], [5.628, 1.398, 17.364], [6.264, 10.153, 18.547], [4.531, 3.067, 21.716], [4.529, 10.07, 21.724], [9.782, 6.57, 21.719], [1.758, 1.317, 23.475], [9.456, 4.822, 23.535], [2.707, 0.032, 19.583], [2.98, 7.206, 19.156], [8.311, 6.567, 23.112], [5.646, 1.319, 22.014], [9.454, 1.313, 23.53], [8.309, 3.068, 23.117], [9.912, 7.554, 15.189], [1.805, 3.071, 21.522], [9.464, 4.891, 18.316], [8.34, 8.334, 16.37], [7.061, 3.068, 21.531], [9.792, 9.818, 16.712], [9.781, 3.071, 21.727], [10.263, 6.708, 17.8], [3.701, 1.598, 16.525], [9.775, 10.067, 21.714], [7.014, 8.317, 23.481], [0.648, 6.085, 16.005], [1.805, 10.064, 21.522], [1.81, 6.567, 21.522], [5.382, 2.943, 18.934], [8.23, 7.493, 19.991], [4.2, 1.322, 23.534], [5.746, 9.725, 14.614], [3.058, 6.566, 23.11], [4.803, 6.82, 17.29], [1.4, 2.845, 18.434], [4.815, 6.644, 19.211], [4.367, 3.624, 17.313], [1.232, 4.529, 17.336], [8.496, 5.455, 13.826], [0.396, 4.821, 22.008], [4.244, 9.722, 18.52], [1.762, 8.319, 23.479], [8.327, 0.723, 18.78], [10.274, 8.266, 19.933], [8.309, 10.066, 23.111], [7.012, 1.321, 23.49], [10.103, 9.948, 18.653], [6.505, 9.453, 16.627], [4.202, 4.813, 23.529], [0.395, 8.321, 22.004], [5.644, 8.318, 22.01], [6.079, 8.18, 19.84], [3.251, 1.912, 19.009], [7.93, 5.91, 19.039], [0.608, 5.249, 14.189], [3.981, 10.363, 15.516], [1.633, 9.509, 18.279], [9.133, 4.775, 16.274], [8.552, 0.552, 15.002], [8.77, 7.715, 13.38], [0.741, 1.024, 19.641], [3.181, 8.275, 17.43], [6.615, 1.08, 14.401], [6.162, 1.528, 12.383], [2.246, 7.252, 15.971], [3.825, 2.786, 14.929], [4.438, 5.364, 15.595], [7.336, 6.647, 15.924], [1.15, 6.686, 19.422], [6.578, 4.278, 15.294], [6.542, 2.419, 15.808], [1.155, 9.357, 14.652], [4.438, 2.264, 12.398], [8.164, 8.794, 18.49]]}, "structure_after_r2SCAN": {"cell_angstrom": [10.5, 10.5, 29.0], "elements": "O Si Si O O Si Si O O Si O O O O O O Si Si O O O O O Si O O O O O Si O O Si Si Si O O O O O Si O Si O O Si O Si O O O O O O Si Si Si O Si O Si O O O O O Si Si Si O O O O O Hf O O O O O Hf O Hf O Hf O O O O Hf O O O O O Hf O Hf Hf O Hf O O Hf Hf O O O O Hf O O Hf O O Hf Hf O Hf Hf O Hf Hf O O O Hf O O O O Hf O Hf O O Hf Hf O O O O O O O Mg Mg O Mg O Mg O O La O Mg O Mg La O O", "tags": "10001001011011011111001100001111101001110010110010011001110010110010011122221221212122121122222112222121121211221221121211111121211221122211111111111111111111111", "positions_angstrom": [[0.602, 5.257, 9.39], [0.858, 0.258, 6.852], [0.683, 7.931, 6.504], [0.767, 7.976, 8.134], [9.866, 3.317, 12.99], [5.648, 7.048, 6.758], [1.409, 3.101, 6.917], [9.979, 0.926, 14.181], [6.904, 7.275, 5.706], [3.144, 2.696, 13.224], [10.316, 0.982, 11.655], [8.52, 2.298, 8.379], [2.839, 4.321, 13.069], [9.444, 3.003, 17.982], [2.857, 6.079, 8.224], [2.543, 9.079, 12.947], [3.224, 5.28, 11.811], [7.617, 5.298, 15.064], [10.236, 8.915, 12.614], [1.988, 8.785, 10.332], [10.346, 3.455, 6.658], [1.143, 9.414, 5.97], [1.381, 2.061, 16.541], [9.744, 9.967, 11.486], [4.306, 6.373, 6.102], [8.108, 4.556, 7.158], [7.948, 8.412, 7.791], [8.141, 2.042, 5.906], [8.144, 9.823, 11.733], [7.926, 2.798, 9.827], [9.942, 5.726, 11.682], [2.989, 4.518, 10.401], [8.007, 2.294, 17.648], [8.178, 8.204, 6.17], [6.688, 9.28, 11.351], [1.36, 10.481, 8.374], [1.685, 6.778, 5.976], [4.795, 5.68, 12.205], [6.384, 9.388, 9.794], [4.298, 8.018, 11.261], [8.206, 0.493, 6.46], [6.148, 6.028, 7.906], [0.071, 1.858, 13.018], [6.993, 0.261, 7.554], [6.769, 7.679, 11.907], [2.708, 8.201, 11.632], [1.627, 2.932, 8.504], [8.802, 3.104, 6.983], [10.004, 9.463, 9.981], [5.395, 8.51, 7.488], [6.852, 3.969, 9.409], [9.23, 3.63, 10.398], [2.312, 6.613, 11.9], [9.749, 0.4, 6.974], [2.838, 5.842, 6.63], [5.224, 7.255, 12.343], [9.69, 5.152, 10.173], [7.832, 2.04, 16.101], [6.639, 9.308, 8.223], [1.596, 1.596, 6.284], [9.826, 4.929, 13.096], [2.412, 4.269, 6.344], [5.64, 9.997, 12.326], [7.282, 1.812, 10.866], [9.667, 7.594, 5.98], [8.064, 9.692, 5.465], [2.067, 4.672, 9.073], [0.899, 9.18, 9.225], [7.376, 5.182, 8.475], [8.527, 5.96, 9.366], [1.684, 1.957, 13.282], [4.999, 7.702, 13.895], [3.986, 6.776, 21.476], [3.656, 8.526, 23.286], [2.508, 10.276, 22.861], [6.465, 5.026, 23.24], [7.023, 3.52, 18.153], [8.909, 8.529, 23.284], [6.508, 10.28, 21.281], [-0.383, 5.174, 19.651], [-0.156, 1.526, 21.754], [7.504, 9.196, 14.449], [5.101, 5.026, 21.762], [5.23, 1.409, 19.673], [2.511, 3.276, 22.858], [1.213, 5.032, 23.237], [4.781, 4.985, 19.604], [6.514, 6.77, 21.279], [5.288, 1.554, 17.169], [5.872, 10.334, 18.363], [3.984, 3.276, 21.468], [3.982, 10.279, 21.476], [9.235, 6.78, 21.471], [1.212, 1.526, 23.227], [8.908, 5.032, 23.287], [2.268, 0.252, 19.388], [2.526, 7.405, 18.915], [7.764, 6.777, 22.864], [5.099, 1.529, 21.765], [8.906, 1.522, 23.282], [7.762, 3.278, 22.869], [9.546, 7.692, 15.015], [1.258, 3.28, 21.274], [8.851, 5.039, 18.094], [7.986, 8.367, 16.252], [6.514, 3.277, 21.282], [9.344, 9.958, 16.543], [9.234, 3.28, 21.478], [9.566, 6.926, 17.557], [3.34, 1.66, 16.406], [9.228, 10.277, 21.466], [6.467, 8.526, 23.232], [0.263, 6.298, 15.89], [1.258, 10.274, 21.273], [1.263, 6.776, 21.274], [5.033, 3.166, 18.677], [7.763, 7.621, 19.75], [3.653, 1.531, 23.286], [5.401, 9.76, 14.49], [2.51, 6.776, 22.862], [4.402, 7.043, 17.049], [0.973, 3.046, 18.134], [4.359, 6.837, 18.96], [4.066, 3.808, 17.051], [0.865, 4.897, 17.365], [8.336, 5.515, 13.594], [-0.151, 5.031, 21.759], [3.812, 9.982, 18.324], [1.215, 8.528, 23.231], [7.893, 0.949, 18.539], [9.856, 8.447, 19.693], [7.762, 10.276, 22.863], [6.465, 1.531, 23.241], [9.665, 10.148, 18.462], [6.107, 9.524, 16.481], [3.655, 5.022, 23.281], [-0.152, 8.53, 21.756], [5.097, 8.528, 21.762], [5.587, 8.382, 19.604], [2.808, 2.095, 18.697], [7.292, 6.129, 18.737], [0.44, 5.397, 14.144], [3.555, 10.364, 15.465], [1.215, 9.772, 18.063], [8.834, 4.859, 16.042], [8.217, 0.599, 14.867], [8.584, 7.938, 13.233], [0.293, 1.258, 19.414], [2.813, 8.554, 17.218], [6.248, 1.059, 14.191], [5.909, 1.485, 12.156], [1.769, 7.561, 15.872], [3.82, 2.655, 14.744], [4.328, 5.585, 15.328], [6.989, 6.664, 15.666], [0.673, 6.826, 19.132], [6.325, 4.338, 14.936], [6.024, 2.501, 15.43], [1.006, 9.505, 14.513], [4.166, 2.197, 12.162], [7.725, 9.015, 18.359]]}, "run_times": ["melt and quench of 2 cells with the learned potential PET-MAD, 64 runs (161 atoms): 1,964 to 5,217 s each on 4 vCPUs (AMD EPYC, Intel Xeon).", "r²SCAN relaxation, 127 runs (161 atoms): 102 to 968 s each on 16 vCPUs (AMD EPYC, Intel Xeon).", "HSE06 single point, 4 runs (161 atoms): 380 to 702 s each on 16 vCPUs (AMD EPYC, Intel Xeon)."]}